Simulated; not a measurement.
{"formula": "ThCo2As2", "space_group": "P4/nmm", "property": "electric field gradients and quadrupole couplings", "method": {"name": "r²SCAN", "program": "dft", "known_error": "In our tests on 74 crystals, none a known magnet or with a U, 83 quadrupole couplings lay typically 10% from the measured ones, but small ones can be far off, and in four salts with nearly degenerate d orbitals Fe's Mössbauer splittings were mostly 1.6 to 3 times too large."}, "notes": ["The gradients are for atoms at rest. Vzz is the tensor's principal value of largest size. A coupling is the size of eQVzz/h, for the isotope's tabulated quadrupole moment Q (Stone, IAEA, INDC(NDS)-0833, 2021). A site's number counts its element's sites in the structure's order.", "Spin–orbit coupling is left out, which can move the gradients at and beside Th. In our tests it moved some heavy elements' by next to nothing, and Bi's in Bi₂Se₃ by over half.", "The gradients are those of the magnetic state, whose order, uneven filling of the orbitals or slight distortion can give a site a gradient or an asymmetry that the structure's symmetry forbids. Where it makes a site's atoms differ, the largest is given. An NQR line leaves out the hyperfine field of that order, which would split it.", "The remaining notes are on the crystal's structure and ground state.", "r²SCAN puts the magnetic metals Cr, Fe and Co too low in energy beside many of their compounds, so one that has been made can seem unstable, most of all where that element is among its competing phases.", "r²SCAN can give a metal moments that are too large, or that the real one lacks, and can choose the wrong order."], "caution": "Some of these results are doubtful; see the notes after them.", "structure": {"origin_choice": 2, "cell": {"a": 4.19, "c": 9.242}, "sites": [["Th", "2c", 0.25, 0.25, 0.2444], ["Co", "2a", 0.75, 0.25, 0], ["Co", "2c", 0.25, 0.25, 0.6113], ["As", "2b", 0.75, 0.25, 0.5], ["As", "2c", 0.25, 0.25, 0.8683]], "relaxed_in": "r²SCAN", "starting_structure": "a calculated one from the Materials Project"}, "values": {"sites": {"Th": {"Vzz_1e21_V_per_m2": null}, "Co1": {"Vzz_1e21_V_per_m2": -6.21, "asymmetry": 0.0, "isotope": "59Co", "quadrupole_coupling_size_MHz": 63.0, "highest_NQR_line_MHz": 13.5}, "Co2": {"Vzz_1e21_V_per_m2": -4.09, "asymmetry": 0.0, "isotope": "59Co", "quadrupole_coupling_size_MHz": 41.5, "highest_NQR_line_MHz": 8.9}, "As1": {"Vzz_1e21_V_per_m2": -8.33, "asymmetry": 0.0, "Vzz_axis": "along c", "isotope": "75As", "quadrupole_coupling_size_MHz": 62.6, "highest_NQR_line_MHz": 31.3}, "As2": {"Vzz_1e21_V_per_m2": 0.6, "asymmetry": 0.0, "Vzz_axis": "along c (towards a neighbouring Co)", "isotope": "75As", "quadrupole_coupling_size_MHz": 4.51, "highest_NQR_line_MHz": 2.26}}}, "ground_state": {"method": "r²SCAN", "program": "dft", "energy_above_hull_meV_per_atom": 9, "magnetic_order": "antiferromagnetic", "kind_of_order_is_decided_in_this_method": false}, "notes_on_the_results": {"notes": ["In 10²¹ V/m², Vzz comes out as +0.17 (asymmetry 0.00) at Th. That isn't given as a value, since it changes much with the k-points.", "At As2, a coarser mesh of k-points changes the gradient by 7%.", "By Löwdin's projections, As1's p orbital along the axis of Vzz holds 1.30 electrons, and the two across it 1.15 each on average; As2's p orbital along the axis of Vzz holds 1.26 electrons, and the two across it 1.26 each on average. These counts move charge from anions to cations, so they compare only between sites with like neighbours, and to about 0.03 electron. In our tests an imbalance of under 0.2 electron followed the gradient poorly.", "At Co1 and Co2, a coarser mesh of k-points may change the gradient by up to a quarter, or by 0.04 × 10²¹ V/m² where it is small.", "The remaining notes are on the crystal's structure and ground state.", "Learned potentials relaxed some other structures of this formula and put them higher, and DFT didn't calculate them, so one may still be lower.", "The magnetic order is undecided, since the lowest states are too close to rank with confidence."]}, "run_times": {"this_property": ["r²SCAN single point with electric field gradients, 2 runs (20 atoms, spin-polarised): 91 s (288 k-points) and 2.0 min (576 k-points) on 16 vCPUs (AMD EPYC).", "r²SCAN single point (20 atoms, 288 k-points, spin-polarised): 95 s on 16 vCPUs (AMD EPYC).", "Together these used 82 vCPU-minutes."]}}